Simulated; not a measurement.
{"formula": "CsHg3Cl7", "space_group": "C2/m", "property": "electric field gradients and quadrupole couplings", "method": {"name": "r²SCAN+rVV10", "program": "dft", "known_error": "These runs use's own PAW data, which differ from the ground state's."}, "notes": ["The gradients are for atoms at rest. Vzz is the tensor's principal value of largest size. A coupling is the size of eQVzz/h, for the isotope's tabulated quadrupole moment Q (Stone, IAEA, INDC(NDS)-0833, 2021). A site's number counts its element's sites in the structure's order.", "Spin–orbit coupling is left out, which can move the gradients at and beside Hg. In our tests it moved some heavy elements' by next to nothing, and Bi's in Bi₂Se₃ by over half.", "The remaining notes are on the crystal's structure and ground state.", "The gap of a halide in r²SCAN+rVV10 is typically 25 to 35% too narrow, by our tests."], "caution": "The crystal's structure or ground state is in some doubt; see the notes after the results.", "structure": {"cell": {"a": 8.708, "b": 10.61, "c": 6.606, "beta": 93.34}, "sites": [["Cs", "2a", 0, 0, 0], ["Hg", "2b", 0, 0.5, 0], ["Hg", "4h", 0, 0.2649, 0.5], ["Cl", "2c", 0, 0, 0.5], ["Cl", "4i", 0.3507, 0, 0.2828], ["Cl", "8j", 0.1686, 0.2881, 0.231]], "relaxed_in": "r²SCAN+rVV10", "starting_structure": "a calculated one from the Alexandria database"}, "values": {"sites": {"Cs": {"Vzz_1e21_V_per_m2": -12.0, "asymmetry": 0.03, "isotope": "133Cs", "quadrupole_coupling_size_MHz": 0.993, "highest_NQR_line_MHz": 0.213}, "Hg1": {"Vzz_1e21_V_per_m2": -51.4, "asymmetry": 0.09, "Vzz_axis": "towards a neighbouring Cl", "isotope": "201Hg", "quadrupole_coupling_size_MHz": 481, "highest_NQR_line_MHz": 241}, "Hg2": {"Vzz_1e21_V_per_m2": -43.8, "asymmetry": 0.58, "Vzz_axis": "towards a neighbouring Cl", "isotope": "201Hg", "quadrupole_coupling_size_MHz": 410, "highest_NQR_line_MHz": 216}, "Cl1": {"Vzz_1e21_V_per_m2": 14.1, "asymmetry": 0.16, "isotope": "35Cl", "quadrupole_coupling_size_MHz": 27.8, "highest_NQR_line_MHz": 14.0}, "Cl2": {"Vzz_1e21_V_per_m2": 21.0, "asymmetry": 0.04, "isotope": "35Cl", "quadrupole_coupling_size_MHz": 41.4, "highest_NQR_line_MHz": 20.7}, "Cl3": {"Vzz_1e21_V_per_m2": 19.7, "asymmetry": 0.2, "isotope": "35Cl", "quadrupole_coupling_size_MHz": 38.9, "highest_NQR_line_MHz": 19.6}}}, "ground_state": {"method": "r²SCAN+rVV10", "program": "dft", "energy_above_hull_meV_per_atom": 22, "magnetic_order": "none"}, "notes_on_the_results": {"notes": ["We haven't compared a gradient at Hg1 and Hg2 with measurement, so the known error doesn't cover it.", "The remaining notes are on the crystal's structure and ground state.", "The crystal's strongest bonds, judged by their lengths, formed layers before its relaxation, and now form a three-dimensional network."]}, "run_times": {"this_property": ["r²SCAN+rVV10 single point with electric field gradients (11 atoms, 144 k-points): 54 s on 4 vCPUs (Intel Xeon)."]}}